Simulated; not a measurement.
{"formula": "C44H24N4", "space_group": "P-1", "property": "effective masses", "method": {"name": "r²SCAN+rVV10 without spin–orbit coupling or phonons, as the bare bands' conductivity masses, averaged over each edge's carriers at 300 K", "program": "The DFT code and BoltzTraP2 26.3.1"}, "notes": ["A carrier's mass is the harmonic mean over directions.", "The distance to the next band is the least at one k-point, among the states within 0.1 eV of the edge.", "A density-of-states mass gives the effective density of states at 300 K, and can lie under the conductivity mass where a band isn't parabolic.", "Values are capped at 50 mₑ. A heavier mass is only rough, and the interpolation's noise can make it far too light.", "Coordinates of k are in the reciprocal axes of the conventional cell."], "caution": "Some of these results are doubtful; see the notes after them.", "values": {"electron_mass_mₑ": 3.0, "electron_masses_by_direction_mₑ": {"at 17° from a": 1.7, "at 15° from [110]": 2.4, "normal to the ab plane": "over 50"}, "electron_density_of_states_mass_mₑ": 3.3, "effective_density_of_conduction_states_at_300_K_per_cm3": 1.5e+20, "conduction_bottom_at": "zone-boundary point k = (0.5, 0.5, −0.5)", "distance_to_the_next_conduction_band_eV": 1.95, "hole_mass_mₑ": 11, "hole_masses_by_direction_mₑ": {"at 10° from a": 5.3, "at 12° from [101]": 16, "at 9° from the normal to the ac plane": "over 50"}, "hole_density_of_states_mass_mₑ": 6.9, "effective_density_of_valence_states_at_300_K_per_cm3": 4.5e+20, "valence_top_at": "zone-boundary point k = (0, 0.5, 0)", "distance_to_the_next_valence_band_eV": 0.27}, "structure": {"cell": {"a": 6.795, "b": 10.045, "c": 11.804, "alpha": 107.83, "beta": 107, "gamma": 93.82}, "sites": [["C", "2i", 0.0106, 0.0637, 0.4868], ["C", "2i", 0.0346, 0.8116, 0.6643], ["C", "2i", 0.0547, 0.3155, 0.434], ["C", "2i", 0.0576, 0.9394, 0.6403], ["C", "2i", 0.0994, 0.1951, 0.587], ["C", "2i", 0.1201, 0.3197, 0.5585], ["C", "2i", 0.1452, 0.0723, 0.7387], ["C", "2i", 0.1653, 0.1952, 0.7134], ["C", "2i", 0.2112, 0.7716, 0.0269], ["C", "2i", 0.2171, 0.0316, 0.1019], ["C", "2i", 0.2819, 0.6166, 0.3141], ["C", "2i", 0.2916, 0.656, 0.9688], ["C", "2i", 0.2928, 0.9098, 0.041], ["C", "2i", 0.2971, 0.1651, 0.1143], ["C", "2i", 0.3786, 0.7082, 0.44], ["C", "2i", 0.4088, 0.6491, 0.5368], ["C", "2i", 0.4153, 0.9141, 0.3722], ["C", "2i", 0.4392, 0.8535, 0.4693], ["C", "2i", 0.453, 0.675, 0.9222], ["C", "2i", 0.4574, 0.9304, 0.9931], ["C", "2i", 0.4626, 0.1888, 0.0672], ["C", "2i", 0.4738, 0.0556, 0.4021], ["H", "2i", 0.0719, 0.4128, 0.4135], ["H", "2i", 0.0838, 0.7551, 0.0618], ["H", "2i", 0.0889, 0.8129, 0.7609], ["H", "2i", 0.0927, 0.015, 0.1388], ["H", "2i", 0.1987, 0.0743, 0.8353], ["H", "2i", 0.1903, 0.4198, 0.6345], ["H", "2i", 0.2337, 0.2955, 0.7897], ["H", "2i", 0.2258, 0.5505, 0.9599], ["H", "2i", 0.2377, 0.2565, 0.1607], ["H", "2i", 0.3519, 0.8457, 0.2744], ["H", "2i", 0.457, 0.1009, 0.3282], ["H", "2i", 0.4845, 0.4149, 0.1238], ["N", "2i", 0.1997, 0.5455, 0.2098], ["N", "2i", 0.4366, 0.6047, 0.6189]], "relaxed_in": "r²SCAN+rVV10", "starting_structure": "a measured one from the Crystallography Open Database"}, "ground_state": {"method": "r²SCAN+rVV10", "program": "dft", "energy_above_hull_meV_per_atom": 227, "magnetic_order": "none"}, "notes_on_the_results": {"notes": ["Electrons, whose edge lies at the zone-boundary point k = (0.5, 0.5, −0.5): 1.70 mₑ at 17° from a, 2.40 at 15° from [110] and 320 normal to the ab plane, with a harmonic mean of 2.98. Their density-of-states mass, with all bands and valleys, is 3.33 mₑ. At the edge's own wavevector, the next band lies 2.08 eV higher. Among the states within 0.1 eV of the edge, that vertical distance falls to about 1.95 eV.", "Holes, whose edge lies at the zone-boundary point k = (0, 0.5, 0): 5.31 mₑ at 10° from a, 15.8 at 12° from [101] and 54 at 9° from the normal to the ac plane, with a harmonic mean of 11.1. Their density-of-states mass, with all bands and valleys, is 6.90 mₑ. At the edge's own wavevector, the next band lies 0.49 eV lower. Among the states within 0.1 eV of the edge, that vertical distance falls to about 0.27 eV.", "The gap of these bands, 0.31 eV, is well under HSE06's with spin–orbit coupling, 0.73, so their edges may be other states than the real ones, or have other shapes.", "The remaining notes are on the crystal's structure and ground state.", "In r²SCAN+rVV10, a gap as narrow as this crystal's is often half the real one, or less."], "on_the_method": {"known_error": "We have no test on crystals of molecules or on bands as narrow as its holes', whose masses depend strongly on the functional, and whose real carriers often hop as small polarons."}}, "run_times": {"this_property": ["r²SCAN+rVV10 single point with band energies, 4 runs (72 atoms, 45 k-points): from 30 s (bands at 50 k-points) to 81 s (bands at 320 k-points) on 16 vCPUs, summing to 4.0 min.", "BoltzTraP2, band interpolation and Boltzmann transport (72 atoms, 3 bands, 295 irreducible k-points): 3 s on 4 vCPUs (AMD EPYC).", "Together these used 64 vCPU-minutes."]}}